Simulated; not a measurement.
{"formula": "PdH", "space_group": "Fm-3m", "property": "the elastic constants, and the bulk, shear and Young's moduli", "method": {"name": "small strains, starting from the crystal as relaxed in revPBE", "program": "our DFT code", "run_in": "revPBE", "as_run": ["Our DFT code strained the relaxed crystal, in revPBE."], "in_general": "The cell is strained slightly along each independent direction, its atoms are relaxed, and the elastic constants are read from the stresses, in the ground state's own method and magnetic order. The moduli are Hill's means for a dense polycrystal at 0 K. They say how a perfect crystal gives at first, and nothing of when it yields or breaks. Our DFT code, VASP or ABINIT gives the forces and stresses, and our own scripts fit the constants to them. Outside our DFT code they also relax the atoms, and they correct VASP's stress for its cutoff."}, "notes": ["Our DFT code strained the relaxed crystal, in revPBE."], "caution": "Some of these results are doubtful; see the notes after them.", "values": {"bulk_modulus_in_GPa": 164, "shear_modulus_in_GPa": 35, "Young's_modulus_in_GPa": 97}, "structure": {"cell": {"a": 4.155}, "sites": [["Pd", "4a", 0, 0, 0], ["H", "4b", 0.5, 0.5, 0.5]], "relaxed_in": "revPBE", "starting_structure": "a measured one from the Crystallography Open Database"}, "notes_on_the_results": {"notes": ["Elastic constants in GPa (atoms relaxed under strains of about 2%): C₁₁ = 184, C₁₂ = 153, C₄₄ = 58.9.", "A polycrystal, by Hill's mean: bulk modulus 164 GPa, shear modulus 34.7 GPa, Young's modulus 97.2 GPa, Poisson's ratio 0.40. The crystal is so anisotropic that the mean is only a rough guide, since Reuss's and Voigt's bounds put the shear modulus between 27.9 and 41.6 GPa."]}, "run_times": {"this_calculation": ["Our DFT code, revPBE relaxation in a fixed cell for the elastic constants, 2 runs (2 atoms, 28×28×28 k-mesh, 1 step): 2 to 3 s each on 16 vCPUs (AMD EPYC)."]}}